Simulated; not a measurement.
{"formula": "C8H3F2NO", "space_group": "P2_12_12_1", "property": "orbital make-up of the electronic states", "method": {"name": "r²SCAN+rVV10, with Löwdin's projections of the states", "program": "our DFT code", "known_error": "In our tests on 61 crystals, our DFT code and VASP agreed within 0.05 eV on a centre and 1 point on a share nine times in ten, but another choice of orbitals often changes a share by 10 to 60% of itself, and typically moves a centre by 0.1 eV, or by 0.3 for an early metal's d and 0.7 for a metal's p."}, "notes": ["Our DFT code projects the states on free atoms' orbitals, made orthogonal by Löwdin's method, and our own script averages over energy, so counts and shares are approximate.", "A shell's centre is the mean energy of the middle 80% of its filled states, over all its element's atoms, and its marks are the means around their 10% and 90% points. Its count includes its share of the bonds, so a formally empty shell has one too.", "What a shell has below the lowest energy that is counted, as in the 2s bands of N, O and F, is left out, so its count can be short.", "Energies are from the valence-band top, and states are counted down to −12 eV. A shell may have gaps between its marks, so its centre is a mean and needn't be a level. Weight in a distant band can pull a mark far out, and the centre too.", "The shares of the highest filled and the lowest empty state are means over any states that are degenerate with them. Those within 0.3 eV can differ, since a flatter band nearby can outweigh that state.", "The rest of the states lies in shells that aren't named, such as most elements' outer s, or in no orbital, as between the atoms.", "The remaining notes are on the crystal's structure and ground state.", "In a crystal of molecules, the gap in r²SCAN+rVV10 was typically 35 to 45% narrower than by G₀W₀ in our tests."], "values": {"filled_shells": {"C 2p": {"electrons_per_atom": 2.5, "centre_eV": -5.09, "lower_mark_eV": -9.3, "upper_mark_eV": -1.0}, "H 1s": {"electrons_per_atom": 0.7, "centre_eV": -6.03, "lower_mark_eV": -9.9, "upper_mark_eV": -2.1}, "O 2p": {"electrons_per_atom": 4.6, "centre_eV": -3.39, "lower_mark_eV": -6.5, "upper_mark_eV": -0.3}, "N 2p": {"electrons_per_atom": 3.5, "centre_eV": -2.86, "lower_mark_eV": -4.1, "upper_mark_eV": -1.8}, "F 2p": {"electrons_per_atom": 5.2, "centre_eV": -5.98, "lower_mark_eV": -9.4, "upper_mark_eV": -3.2}}, "shares_within_0.3_eV_of_the_valence_band_top_percent": {"O 2p": 70, "C 2p": 15, "H 1s": 8, "F 2p": 2, "the rest": 4}, "shares_within_0.3_eV_of_the_conduction_band_bottom_percent": {"C 2p": 70, "O 2p": 16, "N 2p": 10, "F 2p": 2, "the rest": 3}, "shares_of_the_highest_filled_state_percent": {"O 2p": 70, "C 2p": 16, "H 1s": 8, "F 2p": 2, "the rest": 4}, "shares_of_the_lowest_empty_state_percent": {"C 2p": 72, "O 2p": 15, "N 2p": 8, "F 2p": 3, "the rest": 2}}, "structure": {"cell": {"a": 3.624, "b": 6.138, "c": 28.57}, "sites": [["C", "4a", 0.0493, 0.1104, 0.0507], ["C", "4a", 0.0381, 0.0076, 0.1368], ["C", "4a", 0.1122, 0.8675, 0.1733], ["C", "4a", 0.1267, 0.9623, 0.0901], ["C", "4a", 0.133, 0.3901, 0.6166], ["C", "4a", 0.154, 0.4846, 0.6992], ["C", "4a", 0.2043, 0.2396, 0.582], ["C", "4a", 0.2258, 0.3332, 0.6625], ["H", "4a", 0.0023, 0.5432, 0.6078], ["H", "4a", 0.0422, 0.9115, 0.2089], ["H", "4a", 0.1827, 0.0683, 0.0173], ["O", "4a", 0.151, 0.7693, 0.4464], ["N", "4a", 0.0967, 0.6108, 0.7283], ["F", "4a", 0.1241, 0.6968, 0.353], ["F", "4a", 0.1078, 0.2887, 0.5381]], "relaxed_in": "r²SCAN+rVV10", "starting_structure": "a measured one from the Crystallography Open Database"}, "ground_state": {"method": "r²SCAN+rVV10", "program": "our DFT code", "energy_above_hull_meV_per_atom": 391, "magnetic_order": "none"}, "notes_on_the_results": {"notes": ["The remaining notes are on the crystal's structure and ground state.", "Its volume ends 5% smaller than in the measured structure from which it began. The calculation leaves out thermal and zero-point expansion."]}, "run_times": {"this_property": ["Our DFT code, r²SCAN+rVV10 single point with density of states (60 atoms, 84 k-points, 405-point k-mesh for the density of states): 2.4 min on 16 vCPUs (AMD EPYC)."]}}